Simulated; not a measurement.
{"formula": "LaPtAl11", "space_group": "C2/m", "property": "electric field gradients and quadrupole couplings", "method": {"name": "r²SCAN", "program": "dft", "known_error": "These runs use's own PAW data, which differ from the ground state's."}, "notes": ["The gradients are for atoms at rest. Vzz is the tensor's principal value of largest size. A coupling is the size of eQVzz/h, for the isotope's tabulated quadrupole moment Q (Stone, IAEA, INDC(NDS)-0833, 2021). A site's number counts its element's sites in the structure's order.", "Spin–orbit coupling is left out, which can move the gradients at and beside Pt. In our tests it moved some heavy elements' by next to nothing, and Bi's in Bi₂Se₃ by over half.", "We haven't compared a gradient at Pt with measurement, so the known error doesn't cover it."], "caution": "Some of these results are doubtful; see the notes after them.", "structure": {"cell": {"a": 5.194, "b": 12.75, "c": 7.244, "beta": 110.06}, "sites": [["La", "2a", 0, 0, 0], ["Pt", "2d", 0, 0.5, 0.5], ["Al", "2c", 0, 0, 0.5], ["Al", "4e", 0.25, 0.25, 0], ["Al", "8j", 0.1111, 0.3896, 0.2293], ["Al", "8j", 0.1745, 0.1771, 0.3572]], "relaxed_in": "r²SCAN", "starting_structure": "a calculated one from the Alexandria database"}, "values": {"sites": {"La": {"Vzz_1e21_V_per_m2": -2.55, "asymmetry": 0.46, "isotope": "139La", "quadrupole_coupling_size_MHz": 12.7, "highest_NQR_line_MHz": 2.67}, "Pt": {"Vzz_1e21_V_per_m2": 2.5, "asymmetry": 0.92, "Vzz_axis": "at 46° to its shortest bond (to Al)"}, "Al1": {"Vzz_1e21_V_per_m2": -1.23, "asymmetry": 0.71, "isotope": "27Al", "quadrupole_coupling_size_MHz": 4.37, "highest_NQR_line_MHz": 1.21}, "Al2": {"Vzz_1e21_V_per_m2": 1.25, "asymmetry": 0.52, "isotope": "27Al", "quadrupole_coupling_size_MHz": 4.42, "highest_NQR_line_MHz": 1.26}, "Al3": {"Vzz_1e21_V_per_m2": 1.67, "asymmetry": 0.22, "isotope": "27Al", "quadrupole_coupling_size_MHz": 5.93, "highest_NQR_line_MHz": 1.76}, "Al4": {"Vzz_1e21_V_per_m2": 1.24, "asymmetry": 0.9, "isotope": "27Al", "quadrupole_coupling_size_MHz": 4.38, "highest_NQR_line_MHz": 1.18}}}, "ground_state": {"method": "r²SCAN", "program": "dft", "energy_above_hull_meV_per_atom": 79, "magnetic_order": "none"}, "notes_on_the_results": {"notes": ["At Pt, a coarser mesh of k-points changes the gradient by 18%.", "By Löwdin's projections in the DFT code, Pt's d orbitals hold 9.00 electrons, and dxy + dx²−y² − (dxz + dyz)/2 − dz² is −0.05, with z along the axis of Vzz. These counts move charge from anions to cations, so they compare only between sites with like neighbours, and to about 0.03 electron. A positive imbalance makes Vzz more positive, but uneven p orbitals, which aren't counted, often outweigh it.", "The gradient at Pt is what is left of large parts that cancel.", "At La, Al1, Al2, Al3 and Al4, a coarser mesh of k-points may change the gradient by up to a quarter, or by 0.04 × 10²¹ V/m² where it is small.", "Where the asymmetry is near 1, Vzz's sign and axis say little."]}, "run_times": {"this_property": ["r²SCAN single point with electric field gradients (13 atoms, 900 k-points): 2.0 min on 4 vCPUs (Intel Xeon).", "r²SCAN single point with electric field gradients on a coarser k-mesh as a check (13 atoms, 384 k-points): 2.0 min on 4 vCPUs (Intel Xeon).", "r²SCAN single point (13 atoms, 450 k-points): 12 s on 16 vCPUs (AMD EPYC).", "Together these used 19 vCPU-minutes."]}}